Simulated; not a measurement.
{"formula": "Ag2In2Te3S", "space_group": "C2", "property": "band gap", "method": {"name": "HSE06, without phonons or spin–orbit coupling, but for the values that name the coupling", "program": "dft", "known_error": "In our tests on 80 compounds of Cu or Ag, HSE06 missed the measured gap by 0.35 eV on average, and was usually too narrow."}, "notes": ["The change that spin–orbit coupling makes to the gap is from HSE06 made self-consistent with it."], "values": {"band_gap_eV": 1.06, "gap_type": "direct", "valence_top_at": "Γ", "conduction_bottom_at": "Γ", "least_direct_gap_eV": 1.06, "band_gap_with_spin_orbit_eV": 0.91, "least_direct_gap_with_spin_orbit_eV": 0.91}, "structure": {"cell": {"a": 13.755, "b": 6.363, "c": 6.275, "beta": 116.11}, "sites": [["Ag", "4c", 0.1116, 0, 0.8259], ["In", "4c", 0.1214, 0.4683, 0.3818], ["Te", "2a", 0, 0.7342, 0], ["Te", "4c", 0.2482, 0.2222, 0.2358], ["S", "2b", 0, 0.2517, 0.5]], "relaxed_in": "r²SCAN+rVV10", "starting_structure": "a calculated one, made by putting other elements into a structure from the Materials Project or the Crystallography Open Database and relaxing it with the learned potential PET-OMat"}, "ground_state": {"method": "r²SCAN+rVV10", "program": "dft", "energy_above_hull_meV_per_atom": 22, "band_gap_eV": 0.6, "band_gap_with_spin_orbit_eV": 0.48, "magnetic_order": "none"}, "run_times": {"this_property": ["HSE06 single point with band energies (8 atoms, 60 k-points, bands at 1 k-point): 2.0 min on 16 vCPUs (Intel Xeon).", "HSE06 single point, 2 runs (8 atoms): 26 s (16 k-points) and 2.2 min (60 k-points) on 16 vCPUs.", "HSE06+SOC single point (8 atoms, 16 k-points): 3.2 min on 16 vCPUs (AMD EPYC).", "Together these used 2.1 vCPU-hours."]}}